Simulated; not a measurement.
{"step": "CH3CH(CH3)NC(CH3)NC(CH3)CH3* → CH3CH(CH3)NC(CH3)NC(CH2)CH3* + H*", "face": "Cu(111)", "about": "Part of a network of reactions for the thermal atomic layer deposition of Cu on itself. The slab was cut from the crystal at rev-vdW-DF2's lattice (a = 3.608 Å), and is 6.2 Å thick, with its lowest 50% of atoms held. In rev-vdW-DF2's tests of this slab with Cl, CO and an adatom, a finer k-mesh than the energies' moved an energy of adsorption by up to 0.02 eV (1.4%), a wider cell (where the site was the same) by 0.03 eV (2.2%), and more held layers by 0.04 eV (3.0%), where the percentages are of those energies' mean size.", "method": "Plane-wave PAW DFT in our DFT code. rev-vdW-DF2 made the structures and vibrations, from starts that learned potentials proposed, and r²SCAN+rVV10, optB88-vdW and RPBE are single points on those structures. optB88-vdW is close kin to rev-vdW-DF2, so their agreement shows little, and RPBE has no dispersion, so it binds large fragments too weakly. A star marks what is adsorbed. Each fragment is alone in its cell on a clean face, where a film that grows is crowded and rough. Energies are electronic, with no zero-point energy unless they say so. The slab is Cu100, with its lowest 50 atoms held, in a cell of 1.41 nm² by 25 Å, with a dipole correction. Its k-mesh is 2×2 shifted for structures and 3×3 shifted for energies, which are extrapolated from a Gaussian smearing of 0.2 eV. Each energy had a search for lower electronic states. rev-vdW-DF2's also tested for a magnet, and the other methods have spin only where it found one. Wavenumbers are with the slab held still, so by the reduced mass the stretch of a bond to one of its atoms is too low, by up to about half where that atom is much the lighter. Reactants and products are each at their lowest found, and apart, from runs that aren't among those timed here. Free molecules and solids were relaxed in rev-vdW-DF2 too, in cells and meshes of their own, and each method has one cutoff for them and the slab. Atoms count as bonded within 1.22 times the sum of their covalent radii plus 0.1 Å, and hollows of different stacking aren't told apart.", "search": "The learned potential PET-MAD began 18 scans and 40 guesses with the bonds half made, and refined the lowest, which it also tried at 24 other places. Another learned potential climbed from 32 copies of the lowest tops. DFT tried 4 of the lowest paths, and a lower one may exist. Moves between sites and conformers are taken to be faster than the step. One calculator jumped between all these structures, which is the likely cause of any warning on its trajectory's energy.", "known_errors": ["Against 15 barriers of small molecules on Ru, Rh, Ir and NiAl, derived from measurements (three are those of functionals that match molecular beams, one of them RPBE), the mean absolute error was 0.41 eV (46% of the mean size) in rev-vdW-DF2, 0.50 (55%) in r²SCAN+rVV10, 0.35 (39%) in optB88-vdW and 0.16 (18%) in RPBE. On average rev-vdW-DF2 put the 7 from the gas 0.56 eV (77%) too low, the 5 splittings on the surface 0.29 eV (31%) too low and the 3 recombinations 0.28 eV (22%) too high. In rev-vdW-DF2, 29 differences between them of over 0.2 eV (0.87 on average) were 58% off, and 86% had the right sign. So rev-vdW-DF2 missed our pass mark (0.2 eV and 25%, with differences under 50% off and 85% right in sign). RPBE met it. Trends between faces are barely tested. No measured case had a halogen, a precursor or a large ligand, or was on Mo or a silicide.", "A random 162 steps were searched again on PET-MAD alone, about three times as hard and from another seed. In rev-vdW-DF2 its top was over 0.1 eV lower (about 14% of a typical barrier) in 24, and that much higher in 11. Only 10 of the lower ones were converged saddles that lead to the products, and those were at most 0.5 eV lower.", "As a test of the program alone, VASP made r²SCAN+rVV10 single points on the same structures for 1099 steps of smaller fragments without spin. Its barriers differed from our DFT code's by a mean 0.004 eV (0.6% of their mean size), and by at most 0.03."], "outcome": "The top is a saddle that was converged on DFT's forces, with a negative curvature along its mode. DFT relaxations from its two sides gave the structures before and after it. Those could stop at 0.05 eV/Å, so either may be a shelf and no true minimum.", "top_above_the_reactants_eV": {"rev-vdW-DF2": 0.62, "r²SCAN+rVV10": 0.7, "optB88-vdW": 0.63, "RPBE": 0.47, "range": "0.23 eV, 38% of their mean size (0.08 eV without RPBE)"}, "top_above_the_free_molecule_eV": {"rev-vdW-DF2": -0.4, "r²SCAN+rVV10": -0.83, "optB88-vdW": -0.48, "RPBE": 1.58, "range": "2.41 eV, 293% of their mean size (0.43 eV without RPBE)", "signs": "differ, but only by RPBE's"}, "reaction_energy_eV": {"rev-vdW-DF2": -0.16, "r²SCAN+rVV10": -0.32, "optB88-vdW": -0.12, "RPBE": -0.1, "range": "0.22 eV, 126% of their mean size (0.20 eV without RPBE)", "signs": "agree"}, "rates": {"about": "By transition-state theory, at kT/h over the highest in free energy of the top and the two sides, with no tunnelling, diffusion or count of equivalent paths. Where two fragments meet, a constant is per site, and is to be multiplied by both coverages. The adsorbate's atoms vibrate harmonically on a rigid slab, with imaginary modes and those under 50 cm⁻¹ raised to that, which understates the entropy of what is loosely bound.", "°C": [200, 300, 400], "forward": {"rev-vdW-DF2_zero_point_change_to_the_top_eV": -0.19, "rev-vdW-DF2_prefactor_over_the_top_at_300_°C_per_s": "5.5e+13", "log10_rate_constant_per_s": {"rev-vdW-DF2": [9.0, 9.9, 10.6], "r²SCAN+rVV10": [8.2, 9.2, 10.0], "optB88-vdW": [9.0, 9.9, 10.6], "RPBE": [10.7, 11.3, 11.8], "range": [2.5, 2.1, 1.8], "range_without_RPBE": [0.8, 0.7, 0.6]}}, "backward": {"rev-vdW-DF2_zero_point_change_to_the_top_eV": -0.08, "rev-vdW-DF2_prefactor_over_the_top_at_300_°C_per_s": "4.3e+13", "log10_rate_constant_per_s": {"rev-vdW-DF2": [6.1, 7.5, 8.4], "r²SCAN+rVV10": [3.5, 5.4, 6.7], "optB88-vdW": [6.4, 7.8, 8.7], "RPBE": [8.4, 9.4, 10.1], "range": [4.9, 4.0, 3.4], "range_without_RPBE": [2.9, 2.4, 2.0]}}, "from_the_gas": {"about": "Of an ideal gas that is trapped at every collision, and then either leaves or takes this step, on 15 sites a nm².", "collisions_per_site_and_s_at_10_Pa": [6800.0, 6200.0, 5700.0], "log10_chance_per_collision": {"rev-vdW-DF2": [-0.5, -1.3, -1.8], "r²SCAN+rVV10": [0.0, 0.0, 0.0], "optB88-vdW": [-0.1, -0.7, -1.3], "RPBE": [-21.4, -18.6, -16.6], "range": [21.4, 18.6, 16.6], "range_without_RPBE": [0.5, 1.3, 1.8]}}}, "in_rev-vdW-DF2": {"apart": {"CH3CH(CH3)NC(CH3)NC(CH3)CH3*": "C to 1 Cu; N to 2 Cu; N to 1 Cu", "CH3CH(CH3)NC(CH3)NC(CH2)CH3*": "C to 1 Cu; N to 2 Cu; N to 1 Cu", "H*": "H to 3 Cu"}, "along_the_path": {"before": {"eV_against_the_top_on_the_structures_mesh": -0.56, "parting_C1–H2_Å": 1.1, "bonded": "N to 1 Cu (×2)"}, "top": {"eV_against_the_top_on_the_structures_mesh": 0.0, "parting_C1–H2_Å": 1.56, "bonded": "H to 1 Cu; N to 1 Cu (×2)"}, "after": {"eV_against_the_top_on_the_structures_mesh": -0.5, "parting_C1–H2_Å": 2.67, "bonded": "H to 3 Cu; N to 1 Cu (×2)"}}, "at_the_top": {"bonds_to_the_slab_Å": {"H2–Cu(s)": [1.8], "N10–Cu(s)": [2.04], "N16–Cu(s)": [1.99]}, "own_bonds_Å": {"C1–C5": 1.39, "C5–C6": 1.5, "C5–N10": 1.38, "N10–C11": 1.35, "C11–C12": 1.51, "C11–N16": 1.32, "N16–C17": 1.48, "C17–C19": 1.53, "C17–C23": 1.53}, "bader_charge_e": -0.42, "bader_charges_e": {"C1": -0.09, "C5": 0.41, "C6": 0.01, "N10": -1.17, "C11": 1.04, "C12": 0.02, "N16": -1.11, "C17": 0.34, "C19": 0.02, "C23": 0.02}, "work_function_eV": {"clean": 5.04, "with_it": 3.96}, "d_band_centre_of_the_bonded_atoms_when_clean_eV": -2.45, "largest_move_of_a_slab_atom_Å": 0.15, "wavenumbers_cm-1": "1012i 33 39 65 68 80 91 118 133 143 159 173 196 214 227 272 294 324 386 416 424 470 479 498 532 566 658 719 778 801 869 892 914 926 962 973 987 1004 1011 1054 1105 1113 1118 1156 1265 1273 1309 1334 1343 1346 1352 1367 1391 1413 1416 1421 1423 1429 1444 1447 1452 1468 1507 2709 2913 2931 2935 2958 2970 2993 2994 2997 3012 3013 3020 3022 3103 3111", "structure_Å": "C1 0.00 0.00 2.72; H2 0.18 0.46 1.24; H3 -1.08 0.13 2.66; H4 0.55 0.81 3.19; C5 0.51 -1.29 2.79; C6 1.90 -1.54 3.30; H7 2.34 -2.45 2.86; H8 2.56 -0.69 3.05; H9 1.92 -1.65 4.40; N10 -0.18 -2.31 2.16; C11 -0.57 -3.43 2.81; C12 -0.45 -3.41 4.32; H13 -0.60 -2.39 4.69; H14 -1.15 -4.08 4.81; H15 0.57 -3.73 4.61; N16 -1.08 -4.45 2.13; C17 -1.66 -5.64 2.79; H18 -1.93 -6.30 1.93; C19 -0.67 -6.48 3.60; H20 0.27 -6.61 3.03; H21 -0.41 -6.04 4.57; H22 -1.09 -7.48 3.78; C23 -3.00 -5.37 3.49; H24 -3.67 -4.81 2.82; H25 -2.90 -4.81 4.43; H26 -3.48 -6.33 3.72; Cu(s) 1.38 0.02 -0.03; Cu(s) 0.07 -2.25 0.14; Cu(s) -1.19 -4.46 0.15"}}, "notes": ["Whatever has over nine atoms other than H is in a wider cell than the rest. Each energy is taken against its own cell's clean slab.", "In RPBE the reactant lies above the free molecule at this structure, so that method's rates here mean little.", "No barrier was sought between the gas and its adsorbed state."], "run_times": ["a search for a fragment's poses with the learned potential PET-MAD (126 atoms): 1,494 s on 16 vCPUs (AMD EPYC).", "a search for a step's saddles with the learned potential PET-MAD (126 atoms): 1,653 s on 16 vCPUs (Intel Xeon).", "rev-vdW-DF2 search for a saddle and its ends in our DFT code, with the learned potential PET-MAD choosing the steps, 2 runs (126 atoms): 1,951 to 2,411 s each on 16 vCPUs (AMD EPYC, Intel Xeon).", "rev-vdW-DF2 relaxation of a slab in our DFT code (100 atoms): 52 s on 16 vCPUs (AMD EPYC).", "rev-vdW-DF2 single point on a slab in our DFT code, with a search for lower electronic states, 3 runs (100 to 126 atoms): 39 to 812 s each on 16 vCPUs (AMD EPYC, Intel Xeon).", "r²SCAN+rVV10 single point on a slab in our DFT code, with a search for lower electronic states, 2 runs (100 to 126 atoms): 264 to 373 s each on 16 vCPUs (AMD EPYC).", "optB88-vdW single point on a slab in our DFT code, with a search for lower electronic states, 2 runs (100 to 126 atoms): 194 to 207 s each on 16 vCPUs (Intel Xeon).", "RPBE single point on a slab in our DFT code, with a search for lower electronic states, 2 runs (100 to 126 atoms): 114 to 118 s each on 16 vCPUs (Intel Xeon).", "searches for saddles and their ends with a learned potential, and not DFT (126 atoms): 28 s on one shared H100.", "rev-vdW-DF2 force constants of an adsorbate by finite differences in our DFT code, 5 runs (126 atoms): 1,421 to 2,761 s each on 16 vCPUs (AMD EPYC, Intel Xeon)."]}